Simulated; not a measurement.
{"material": "amorphous Dy₂Sr₂O₅ on GaN", "family": "amorphous insulators on GaN and silicon carbide", "design": {"channel": "GaN", "host": "Dy", "guest": "Sr", "share": 0.5, "nitrogen": 0}, "what": "one periodic stack of amorphous Dy₂Sr₂O₅ and GaN(0001), with two interfaces", "formula": "Dy22Ga120Sr22H18N120O64", "method": "Quenched from the melt with the learned potential PET-MAD, and partly relaxed in r²SCAN (our DFT code) with the channel's inner planes held. The barriers use this stack's line-up, HSE06 edges for the channel, and dielectric-dependent PBE0 edges for the vibrating glass. The channel is two mirrored halves, whose backs are capped with hydrogen and face each other across a gap.", "check_against_measurements": {"summary": "Barriers for holes were compared with 18 photoemission values from three groups, mostly of simple oxides on GaN. A change of insulator within one group's values was 0.63 eV off, against 1.03 eV for predicting no change, but among the metal oxides alone it was hardly better than predicting no change. Barriers for electrons failed the same check (1.6 eV off, no better than no change), and oxynitrides, the interface's own dipole and the other properties are unchecked.", "properties": {"barrier for holes": {"bar": "missed, with an error in a change of 0.63 eV, where 0.5 was allowed and predicting no change gives 1.03", "least_change_taken_as_resolved": "0.65 eV"}}, "failed": {"barrier for electrons": "an error in a change of 1.63 eV, against a bar of 0.50 and 1.60 for predicting no change"}}, "known_limit": "Against 12 measured cases on GaN and SiC, ten of this method's conduction edges were within about 0.8 eV, as often high as low. MgO's was about 3 eV too low, and that of an oxide of Al and Ti 1.5 eV too high. So a change in the barrier for electrons between insulators was no better than predicting none. Where our DFT code holds a lanthanide's 4f shell in the core, it uses pslibrary's PAW files with an added f projector. That projector was set by agreement with VASP, so a repeat in VASP isn't wholly independent.", "caveats": ["The learned potential treated Dy as Y. DFT has Dy with its 4f shell in the core, so the edges leave out any 4f levels.", "By our own rule, a cell is partly crystallised if its cations' strongest Bragg peak is over half a perfect crystal's. Glassy ones have 0.15 to 0.4 of it, and some lie between.", "The hybrid's gaps of these glasses can miss those of real films by about 2 eV either way. Silica's is 9.9 eV against a measured 8.9 (Afanas'ev and Stesmans, 2000), and MgO's barriers on GaN are 2.3 eV for holes and 0.1 for electrons, against a measured 1.2 and 2.8 (Supardan and colleagues, 2019)."], "quench_ps": 13.8, "partly_crystallised": false, "strongest_bragg_peak_of_the_cations": 0.419, "barriers_ev": {"electrons": 1.243, "holes": 0.496}, "r2scan_gap_at_one_k_point_ev": 1.908, "largest_force_left_ev_angstrom": 0.165, "structure_from_learned_potential": {"lattice_angstrom": [[9.567, 5.524, 0.0], [-9.567, 5.524, 0.0], [0.0, 0.0, 48.897]], "sites_fractional": [["Ga", 0.9887, 0.4821, 0.5774], ["Ga", 0.1602, 0.8236, 0.5787], ["Ga", 0.0006, 0.012, 0.5746], ["Ga", 0.1719, 0.3364, 0.5751], ["Ga", 0.3533, 0.671, 0.5751], ["Ga", 0.3281, 0.1583, 0.5763], ["Ga", 0.4959, 0.4958, 0.5625], ["Ga", 0.6732, 0.8231, 0.5726], ["Ga", 0.5058, 0.0036, 0.5751], ["Ga", 0.6653, 0.3516, 0.5739], ["Ga", 0.8258, 0.682, 0.5746], ["Ga", 0.8362, 0.1728, 0.5685], ["N", 0.1678, 0.6572, 0.5654], ["N", 0.331, 0.9914, 0.5628], ["N", 0.1708, 0.1706, 0.5608], ["N", 0.3317, 0.5005, 0.5588], ["N", 0.5116, 0.841, 0.5605], ["N", 0.4917, 0.3258, 0.5591], ["N", 0.6616, 0.6595, 0.5564], ["N", 0.8297, 0.0012, 0.5598], ["N", 0.6694, 0.1789, 0.5617], ["N", 0.8393, 0.5145, 0.5625], ["N", 0.0018, 0.8403, 0.5628], ["N", 0.006, 0.3329, 0.5593], ["Ga", 0.1665, 0.6654, 0.523], ["Ga", 0.3321, 0.9981, 0.5222], ["Ga", 0.1678, 0.1676, 0.5213], ["Ga", 0.3298, 0.5, 0.5191], ["Ga", 0.5013, 0.8345, 0.5209], ["Ga", 0.4985, 0.3289, 0.5193], ["Ga", 0.6686, 0.668, 0.5177], ["Ga", 0.8335, 0.9996, 0.5199], ["Ga", 0.6656, 0.1675, 0.5207], ["Ga", 0.8353, 0.5028, 0.5217], ["Ga", 0.0016, 0.8347, 0.5219], ["Ga", 0.0022, 0.3349, 0.5199], ["N", 0.0, 0.5, 0.5076], ["N", 0.1667, 0.8333, 0.5076], ["N", 0.0, 0.0, 0.5076], ["N", 0.1667, 0.3333, 0.5076], ["N", 0.3333, 0.6667, 0.5076], ["N", 0.3333, 0.1667, 0.5076], ["N", 0.5, 0.5, 0.5076], ["N", 0.6667, 0.8333, 0.5076], ["N", 0.5, 0.0, 0.5076], ["N", 0.6667, 0.3333, 0.5076], ["N", 0.8333, 0.6667, 0.5076], ["N", 0.8333, 0.1667, 0.5076], ["Ga", 0.0, 0.5, 0.4676], ["Ga", 0.1667, 0.8333, 0.4676], ["Ga", 0.0, 0.0, 0.4676], ["Ga", 0.1667, 0.3333, 0.4676], ["Ga", 0.3333, 0.6667, 0.4676], ["Ga", 0.3333, 0.1667, 0.4676], ["Ga", 0.5, 0.5, 0.4676], ["Ga", 0.6667, 0.8333, 0.4676], ["Ga", 0.5, 0.0, 0.4676], ["Ga", 0.6667, 0.3333, 0.4676], ["Ga", 0.8333, 0.6667, 0.4676], ["Ga", 0.8333, 0.1667, 0.4676], ["N", 0.1667, 0.6667, 0.4545], ["N", 0.3333, 1.0, 0.4545], ["N", 0.1667, 0.1667, 0.4545], ["N", 0.3333, 0.5, 0.4545], ["N", 0.5, 0.8333, 0.4545], ["N", 0.5, 0.3333, 0.4545], ["N", 0.6667, 0.6667, 0.4545], ["N", 0.8333, 1.0, 0.4545], ["N", 0.6667, 0.1667, 0.4545], ["N", 0.8333, 0.5, 0.4545], ["N", 0.0, 0.8333, 0.4545], ["N", 1.0, 0.3333, 0.4545], ["Ga", 0.1667, 0.6667, 0.4145], ["Ga", 0.3333, 1.0, 0.4145], ["Ga", 0.1667, 0.1667, 0.4145], ["Ga", 0.3333, 0.5, 0.4145], ["Ga", 0.5, 0.8333, 0.4145], ["Ga", 0.5, 0.3333, 0.4145], ["Ga", 0.6667, 0.6667, 0.4145], ["Ga", 0.8333, 1.0, 0.4145], ["Ga", 0.6667, 0.1667, 0.4145], ["Ga", 0.8333, 0.5, 0.4145], ["Ga", 0.0, 0.8333, 0.4145], ["Ga", 1.0, 0.3333, 0.4145], ["N", 0.0, 0.5, 0.4014], ["N", 0.1667, 0.8333, 0.4014], ["N", 0.0, 0.0, 0.4014], ["N", 0.1667, 0.3333, 0.4014], ["N", 0.3333, 0.6667, 0.4014], ["N", 0.3333, 0.1667, 0.4014], ["N", 0.5, 0.5, 0.4014], ["N", 0.6667, 0.8333, 0.4014], ["N", 0.5, 0.0, 0.4014], ["N", 0.6667, 0.3333, 0.4014], ["N", 0.8333, 0.6667, 0.4014], ["N", 0.8333, 0.1667, 0.4014], ["Ga", 0.0, 0.5, 0.3613], ["Ga", 0.1667, 0.8333, 0.3613], ["Ga", 0.0, 0.0, 0.3613], ["Ga", 0.1667, 0.3333, 0.3613], ["Ga", 0.3333, 0.6667, 0.3613], ["Ga", 0.3333, 0.1667, 0.3613], ["Ga", 0.5, 0.5, 0.3613], ["Ga", 0.6667, 0.8333, 0.3613], ["Ga", 0.5, 0.0, 0.3613], ["Ga", 0.6667, 0.3333, 0.3613], ["Ga", 0.8333, 0.6667, 0.3613], ["Ga", 0.8333, 0.1667, 0.3613], ["N", 0.1667, 0.6667, 0.3483], ["N", 0.3333, 1.0, 0.3483], ["N", 0.1667, 0.1667, 0.3483], ["N", 0.3333, 0.5, 0.3483], ["N", 0.5, 0.8333, 0.3483], ["N", 0.5, 0.3333, 0.3483], ["N", 0.6667, 0.6667, 0.3483], ["N", 0.8333, 1.0, 0.3483], ["N", 0.6667, 0.1667, 0.3483], ["N", 0.8333, 0.5, 0.3483], ["N", 0.0, 0.8333, 0.3483], ["N", 1.0, 0.3333, 0.3483], ["H", 0.3333, 1.0, 0.3274], ["H", 0.1667, 0.1667, 0.3274], ["H", 0.3333, 0.5, 0.3274], ["H", 0.5, 0.8333, 0.3274], ["H", 0.6667, 0.6667, 0.3274], ["H", 0.6667, 0.1667, 0.3274], ["H", 0.8333, 0.5, 0.3274], ["H", 0.0, 0.8333, 0.3274], ["H", 1.0, 0.3333, 0.3274], ["Ga", 0.0039, 0.5036, 0.9988], ["Ga", 0.1695, 0.8356, 0.9974], ["Ga", 0.0077, 0.0027, 0.9979], ["Ga", 0.1825, 0.3353, 0.0043], ["Ga", 0.3295, 0.6637, 0.9996], ["Ga", 0.3317, 0.1865, 0.0013], ["Ga", 0.4851, 0.4864, 0.0019], ["Ga", 0.6617, 0.8372, 0.9978], ["Ga", 0.4974, 0.0017, 0.0084], ["Ga", 0.6655, 0.3272, 0.9995], ["Ga", 0.8271, 0.6677, 0.9975], ["Ga", 0.8453, 0.167, 0.9957], ["N", 0.1676, 0.6703, 0.0129], ["N", 0.3325, 0.0114, 0.0118], ["N", 0.1617, 0.1622, 0.0162], ["N", 0.3354, 0.5077, 0.0161], ["N", 0.4941, 0.8321, 0.0136], ["N", 0.5072, 0.3341, 0.0146], ["N", 0.6562, 0.6639, 0.011], ["N", 0.8355, 0.9972, 0.0113], ["N", 0.6734, 0.1641, 0.0125], ["N", 0.8322, 0.4989, 0.0115], ["N", 0.9997, 0.8311, 0.0112], ["N", 0.0083, 0.3361, 0.0112], ["Ga", 0.1667, 0.667, 0.0526], ["Ga", 0.3301, 0.0008, 0.0535], ["Ga", 0.165, 0.1649, 0.0548], ["Ga", 0.334, 0.5016, 0.0549], ["Ga", 0.4996, 0.8305, 0.0538], ["Ga", 0.5015, 0.3335, 0.054], ["Ga", 0.6659, 0.6667, 0.0521], ["Ga", 0.8343, 0.0, 0.0517], ["Ga", 0.6706, 0.1689, 0.0534], ["Ga", 0.8337, 0.5009, 0.052], ["Ga", 0.9997, 0.8331, 0.0517], ["Ga", 0.0003, 0.3337, 0.0523], ["N", 0.0, 0.5, 0.0662], ["N", 0.1667, 0.8333, 0.0662], ["N", 0.0, 0.0, 0.0662], ["N", 0.1667, 0.3333, 0.0662], ["N", 0.3333, 0.6667, 0.0662], ["N", 0.3333, 0.1667, 0.0662], ["N", 0.5, 0.5, 0.0662], ["N", 0.6667, 0.8333, 0.0662], ["N", 0.5, 0.0, 0.0662], ["N", 0.6667, 0.3333, 0.0662], ["N", 0.8333, 0.6667, 0.0662], ["N", 0.8333, 0.1667, 0.0662], ["Ga", 0.0, 0.5, 0.1062], ["Ga", 0.1667, 0.8333, 0.1062], ["Ga", 0.0, 0.0, 0.1062], ["Ga", 0.1667, 0.3333, 0.1062], ["Ga", 0.3333, 0.6667, 0.1062], ["Ga", 0.3333, 0.1667, 0.1062], ["Ga", 0.5, 0.5, 0.1062], ["Ga", 0.6667, 0.8333, 0.1062], ["Ga", 0.5, 0.0, 0.1062], ["Ga", 0.6667, 0.3333, 0.1062], ["Ga", 0.8333, 0.6667, 0.1062], ["Ga", 0.8333, 0.1667, 0.1062], ["N", 0.1667, 0.6667, 0.1193], ["N", 0.3333, 1.0, 0.1193], ["N", 0.1667, 0.1667, 0.1193], ["N", 0.3333, 0.5, 0.1193], ["N", 0.5, 0.8333, 0.1193], ["N", 0.5, 0.3333, 0.1193], ["N", 0.6667, 0.6667, 0.1193], ["N", 0.8333, 1.0, 0.1193], ["N", 0.6667, 0.1667, 0.1193], ["N", 0.8333, 0.5, 0.1193], ["N", 0.0, 0.8333, 0.1193], ["N", 1.0, 0.3333, 0.1193], ["Ga", 0.1667, 0.6667, 0.1593], ["Ga", 0.3333, 1.0, 0.1593], ["Ga", 0.1667, 0.1667, 0.1593], ["Ga", 0.3333, 0.5, 0.1593], ["Ga", 0.5, 0.8333, 0.1593], ["Ga", 0.5, 0.3333, 0.1593], ["Ga", 0.6667, 0.6667, 0.1593], ["Ga", 0.8333, 1.0, 0.1593], ["Ga", 0.6667, 0.1667, 0.1593], ["Ga", 0.8333, 0.5, 0.1593], ["Ga", 0.0, 0.8333, 0.1593], ["Ga", 1.0, 0.3333, 0.1593], ["N", 0.0, 0.5, 0.1724], ["N", 0.1667, 0.8333, 0.1724], ["N", 0.0, 0.0, 0.1724], ["N", 0.1667, 0.3333, 0.1724], ["N", 0.3333, 0.6667, 0.1724], ["N", 0.3333, 0.1667, 0.1724], ["N", 0.5, 0.5, 0.1724], ["N", 0.6667, 0.8333, 0.1724], ["N", 0.5, 0.0, 0.1724], ["N", 0.6667, 0.3333, 0.1724], ["N", 0.8333, 0.6667, 0.1724], ["N", 0.8333, 0.1667, 0.1724], ["Ga", 0.0, 0.5, 0.2125], ["Ga", 0.1667, 0.8333, 0.2125], ["Ga", 0.0, 0.0, 0.2125], ["Ga", 0.1667, 0.3333, 0.2125], ["Ga", 0.3333, 0.6667, 0.2125], ["Ga", 0.3333, 0.1667, 0.2125], ["Ga", 0.5, 0.5, 0.2125], ["Ga", 0.6667, 0.8333, 0.2125], ["Ga", 0.5, 0.0, 0.2125], ["Ga", 0.6667, 0.3333, 0.2125], ["Ga", 0.8333, 0.6667, 0.2125], ["Ga", 0.8333, 0.1667, 0.2125], ["N", 0.1667, 0.6667, 0.2256], ["N", 0.3333, 1.0, 0.2256], ["N", 0.1667, 0.1667, 0.2256], ["N", 0.3333, 0.5, 0.2256], ["N", 0.5, 0.8333, 0.2256], ["N", 0.5, 0.3333, 0.2256], ["N", 0.6667, 0.6667, 0.2256], ["N", 0.8333, 1.0, 0.2256], ["N", 0.6667, 0.1667, 0.2256], ["N", 0.8333, 0.5, 0.2256], ["N", 0.0, 0.8333, 0.2256], ["N", 1.0, 0.3333, 0.2256], ["H", 0.3333, 1.0, 0.2464], ["H", 0.1667, 0.1667, 0.2464], ["H", 0.3333, 0.5, 0.2464], ["H", 0.5, 0.8333, 0.2464], ["H", 0.6667, 0.6667, 0.2464], ["H", 0.6667, 0.1667, 0.2464], ["H", 0.8333, 0.5, 0.2464], ["H", 0.0, 0.8333, 0.2464], ["H", 1.0, 0.3333, 0.2464], ["O", 0.0867, 0.4683, 0.9025], ["O", 0.6033, 0.2008, 0.8037], ["Sr", 0.1692, 0.3137, 0.9376], ["Dy", 0.189, 0.3254, 0.6963], ["Sr", 0.8846, 0.3901, 0.6943], ["Sr", 0.604, 0.5702, 0.7564], ["O", 0.8328, 0.168, 0.7122], ["O", 0.3717, 0.1553, 0.7407], ["Dy", 0.9369, 0.5746, 0.7552], ["Dy", 0.2684, 0.5745, 0.7547], ["Sr", 0.2413, 0.605, 0.6383], ["O", 0.0563, 0.1244, 0.6705], ["O", 0.3194, 0.6172, 0.963], ["O", 0.5572, 0.3601, 0.8516], ["O", 0.0898, 0.8017, 0.745], ["Sr", 0.1064, 0.8062, 0.813], ["O", 0.7877, 0.4696, 0.9004], ["O", 0.1354, 0.8028, 0.6163], ["O", 0.8729, 0.3839, 0.7808], ["Dy", 0.8796, 0.0104, 0.6998], ["Dy", 0.591, 0.2467, 0.7613], ["O", 0.7995, 0.6587, 0.9605], ["O", 0.2003, 0.3826, 0.6115], ["Dy", 0.9452, 0.2526, 0.7544], ["Dy", 0.5968, 0.8974, 0.7575], ["Dy", 0.6258, 0.8752, 0.6342], ["O", 0.5437, 0.0219, 0.6124], ["O", 0.8548, 0.1681, 0.9588], ["O", 0.5531, 0.0564, 0.7395], ["O", 0.7276, 0.4414, 0.7333], ["O", 0.0509, 0.4749, 0.7329], ["O", 0.8343, 0.6744, 0.7836], ["Dy", 0.2874, 0.5368, 0.8763], ["Sr", 0.3363, 0.9822, 0.64], ["Dy", 0.3122, 0.9353, 0.7297], ["O", 0.0654, 0.148, 0.732], ["O", 0.2004, 0.6565, 0.7915], ["O", 0.3583, 0.0172, 0.6886], ["Sr", 0.5912, 0.0382, 0.6904], ["Dy", 0.6382, 0.8886, 0.8756], ["O", 0.6443, 0.2994, 0.9623], ["O", 0.3503, 0.4498, 0.731], ["O", 0.8949, 0.6641, 0.8445], ["O", 0.7653, 0.779, 0.6024], ["O", 0.7768, 0.1046, 0.6464], ["Sr", 0.9544, 0.8823, 0.6379], ["Sr", 0.6216, 0.22, 0.8785], ["O", 0.4223, 0.0544, 0.9077], ["O", 0.2183, 0.8467, 0.9614], ["Dy", 0.1881, 0.6704, 0.9358], ["O", 0.5002, 0.6719, 0.8505], ["O", 0.3869, 0.7455, 0.9061], ["O", 0.334, 0.1624, 0.6133], ["Sr", 0.7266, 0.7368, 0.8226], ["Sr", 0.0637, 0.4274, 0.8163], ["O", 0.0459, 0.1328, 0.9014], ["Dy", 0.2642, 0.249, 0.7642], ["O", 0.0922, 0.4097, 0.6687], ["O", 0.2043, 0.6643, 0.8517], ["O", 0.4859, 0.6749, 0.7812], ["Sr", 0.0716, 0.079, 0.8498], ["Sr", 0.8557, 0.9675, 0.9344], ["Sr", 0.431, 0.3994, 0.6271], ["O", 0.8487, 0.3081, 0.8484], ["Dy", 0.8098, 0.4861, 0.9441], ["O", 0.6543, 0.2695, 0.6698], ["O", 0.7407, 0.089, 0.8999], ["O", 0.2236, 0.9749, 0.8499], ["Sr", 0.4788, 0.2782, 0.6977], ["Sr", 0.1959, 0.9967, 0.9281], ["Sr", 0.6098, 0.0748, 0.9416], ["O", 0.5247, 0.9263, 0.797], ["O", 0.3859, 0.4788, 0.9099], ["O", 0.52, 0.9694, 0.8529], ["Dy", 0.7058, 0.089, 0.8171], ["O", 0.9158, 0.3648, 0.6091], ["O", 0.3296, 0.336, 0.977], ["O", 0.067, 0.0462, 0.9623], ["O", 0.1397, 0.3362, 0.8546], ["O", 0.1546, 0.0682, 0.7951], ["O", 0.4439, 0.685, 0.6082], ["O", 0.7299, 0.8369, 0.7303], ["Dy", 0.7005, 0.2428, 0.629], ["O", 0.1475, 0.3596, 0.7768], ["O", 0.1159, 0.7655, 0.9035], ["O", 0.8076, 0.0604, 0.7791], ["Dy", 0.9529, 0.2549, 0.8835], ["O", 0.8018, 0.9662, 0.8433], ["Sr", 0.3958, 0.1808, 0.8221], ["Dy", 0.4999, 0.6769, 0.9338], ["Dy", 0.0076, 0.2307, 0.6365], ["Sr", 0.9639, 0.9226, 0.7619], ["O", 0.9894, 0.0652, 0.6093], ["Dy", 0.3981, 0.7391, 0.8167], ["Sr", 0.517, 0.6802, 0.6959], ["O", 0.4828, 0.3547, 0.7816], ["O", 0.748, 0.8441, 0.6672], ["O", 0.3892, 0.4169, 0.674], ["O", 0.6424, 0.386, 0.6094], ["O", 0.6308, 0.8576, 0.9616], ["O", 0.4559, 0.8046, 0.6617], ["Dy", 0.9854, 0.5944, 0.8763], ["Dy", 0.3209, 0.8888, 0.8768], ["O", 0.3994, 0.7707, 0.7299], ["Sr", 0.7455, 0.4383, 0.8188], ["Sr", 0.6064, 0.5317, 0.8842], ["O", 0.0064, 0.5222, 0.9611], ["O", 0.6775, 0.7652, 0.9055]]}, "structure_after_r2scan": {"lattice_angstrom": [[9.567, 5.524, 0.0], [-9.567, 5.524, 0.0], [0.0, 0.0, 48.897]], "sites_fractional": [["Ga", 0.9946, 0.4888, 0.5724], ["Ga", 0.1566, 0.8241, 0.5777], ["Ga", 0.9991, 0.0108, 0.5756], ["Ga", 0.1694, 0.3347, 0.5753], ["Ga", 0.3528, 0.6692, 0.5759], ["Ga", 0.3289, 0.1553, 0.5769], ["Ga", 0.4964, 0.4978, 0.5637], ["Ga", 0.675, 0.8248, 0.5728], ["Ga", 0.5055, 0.0005, 0.5745], ["Ga", 0.6653, 0.3463, 0.5749], ["Ga", 0.8249, 0.6806, 0.5748], ["Ga", 0.8364, 0.1804, 0.5736], ["N", 0.1707, 0.6611, 0.5644], ["N", 0.3301, 0.9898, 0.5626], ["N", 0.1709, 0.1688, 0.5615], ["N", 0.3305, 0.4991, 0.5592], ["N", 0.5106, 0.8373, 0.5607], ["N", 0.4926, 0.3274, 0.5602], ["N", 0.6622, 0.6602, 0.5564], ["N", 0.8305, 0.0066, 0.5613], ["N", 0.6661, 0.1763, 0.5613], ["N", 0.8378, 0.512, 0.5625], ["N", 0.9983, 0.8391, 0.5622], ["N", 0.0066, 0.3342, 0.5588], ["Ga", 0.1679, 0.6667, 0.5224], ["Ga", 0.3325, 0.9982, 0.5222], ["Ga", 0.1676, 0.1671, 0.5218], ["Ga", 0.3297, 0.4997, 0.5196], ["Ga", 0.5015, 0.8343, 0.5211], ["Ga", 0.4985, 0.3291, 0.5201], ["Ga", 0.6682, 0.6679, 0.5179], ["Ga", 0.8336, 0.0017, 0.5213], ["Ga", 0.6663, 0.1673, 0.5214], ["Ga", 0.8338, 0.5021, 0.5214], ["Ga", 0.0007, 0.835, 0.5219], ["Ga", 0.0012, 0.333, 0.5199], ["N", 0.0, 0.5, 0.5076], ["N", 0.1667, 0.8333, 0.5076], ["N", 0.0, 0.0, 0.5076], ["N", 0.1667, 0.3333, 0.5076], ["N", 0.3333, 0.6667, 0.5076], ["N", 0.3333, 0.1667, 0.5076], ["N", 0.5, 0.5, 0.5076], ["N", 0.6667, 0.8333, 0.5076], ["N", 0.5, 0.0, 0.5076], ["N", 0.6667, 0.3333, 0.5076], ["N", 0.8333, 0.6667, 0.5076], ["N", 0.8333, 0.1667, 0.5076], ["Ga", 0.0, 0.5, 0.4676], ["Ga", 0.1667, 0.8333, 0.4676], ["Ga", 0.0, 0.0, 0.4676], ["Ga", 0.1667, 0.3333, 0.4676], ["Ga", 0.3333, 0.6667, 0.4676], ["Ga", 0.3333, 0.1667, 0.4676], ["Ga", 0.5, 0.5, 0.4676], ["Ga", 0.6667, 0.8333, 0.4676], ["Ga", 0.5, 0.0, 0.4676], ["Ga", 0.6667, 0.3333, 0.4676], ["Ga", 0.8333, 0.6667, 0.4676], ["Ga", 0.8333, 0.1667, 0.4676], ["N", 0.1667, 0.6667, 0.4545], ["N", 0.3333, 1.0, 0.4545], ["N", 0.1667, 0.1667, 0.4545], ["N", 0.3333, 0.5, 0.4545], ["N", 0.5, 0.8333, 0.4545], ["N", 0.5, 0.3333, 0.4545], ["N", 0.6667, 0.6667, 0.4545], ["N", 0.8333, 1.0, 0.4545], ["N", 0.6667, 0.1667, 0.4545], ["N", 0.8333, 0.5, 0.4545], ["N", 0.0, 0.8333, 0.4545], ["N", 1.0, 0.3333, 0.4545], ["Ga", 0.1667, 0.6667, 0.4145], ["Ga", 0.3333, 1.0, 0.4145], ["Ga", 0.1667, 0.1667, 0.4145], ["Ga", 0.3333, 0.5, 0.4145], ["Ga", 0.5, 0.8333, 0.4145], ["Ga", 0.5, 0.3333, 0.4145], ["Ga", 0.6667, 0.6667, 0.4145], ["Ga", 0.8333, 1.0, 0.4145], ["Ga", 0.6667, 0.1667, 0.4145], ["Ga", 0.8333, 0.5, 0.4145], ["Ga", 0.0, 0.8333, 0.4145], ["Ga", 1.0, 0.3333, 0.4145], ["N", 0.0, 0.5, 0.4014], ["N", 0.1667, 0.8333, 0.4014], ["N", 0.0, 0.0, 0.4014], ["N", 0.1667, 0.3333, 0.4014], ["N", 0.3333, 0.6667, 0.4014], ["N", 0.3333, 0.1667, 0.4014], ["N", 0.5, 0.5, 0.4014], ["N", 0.6667, 0.8333, 0.4014], ["N", 0.5, 0.0, 0.4014], ["N", 0.6667, 0.3333, 0.4014], ["N", 0.8333, 0.6667, 0.4014], ["N", 0.8333, 0.1667, 0.4014], ["Ga", 0.0, 0.5, 0.3613], ["Ga", 0.1667, 0.8333, 0.3613], ["Ga", 0.0, 0.0, 0.3613], ["Ga", 0.1667, 0.3333, 0.3613], ["Ga", 0.3333, 0.6667, 0.3613], ["Ga", 0.3333, 0.1667, 0.3613], ["Ga", 0.5, 0.5, 0.3613], ["Ga", 0.6667, 0.8333, 0.3613], ["Ga", 0.5, 0.0, 0.3613], ["Ga", 0.6667, 0.3333, 0.3613], ["Ga", 0.8333, 0.6667, 0.3613], ["Ga", 0.8333, 0.1667, 0.3613], ["N", 0.1667, 0.6667, 0.3483], ["N", 0.3333, 1.0, 0.3483], ["N", 0.1667, 0.1667, 0.3483], ["N", 0.3333, 0.5, 0.3483], ["N", 0.5, 0.8333, 0.3483], ["N", 0.5, 0.3333, 0.3483], ["N", 0.6667, 0.6667, 0.3483], ["N", 0.8333, 1.0, 0.3483], ["N", 0.6667, 0.1667, 0.3483], ["N", 0.8333, 0.5, 0.3483], ["N", 0.0, 0.8333, 0.3483], ["N", 1.0, 0.3333, 0.3483], ["H", 0.3333, 1.0, 0.3274], ["H", 0.1667, 0.1667, 0.3274], ["H", 0.3333, 0.5, 0.3274], ["H", 0.5, 0.8333, 0.3274], ["H", 0.6667, 0.6667, 0.3274], ["H", 0.6667, 0.1667, 0.3274], ["H", 0.8333, 0.5, 0.3274], ["H", 0.0, 0.8333, 0.3274], ["H", 1.0, 0.3333, 0.3274], ["Ga", 0.0046, 0.5033, 0.9986], ["Ga", 0.1705, 0.8334, 0.997], ["Ga", 0.0091, 0.002, 0.998], ["Ga", 0.1816, 0.3344, 0.0037], ["Ga", 0.3315, 0.6622, 0.999], ["Ga", 0.3329, 0.186, 0.0011], ["Ga", 0.4859, 0.4857, 0.0017], ["Ga", 0.663, 0.8372, 0.9979], ["Ga", 0.497, 0.0004, 0.0082], ["Ga", 0.6647, 0.3263, 0.9996], ["Ga", 0.8261, 0.6662, 0.9977], ["Ga", 0.8425, 0.1664, 0.9964], ["N", 0.1696, 0.669, 0.0128], ["N", 0.3322, 0.0101, 0.0118], ["N", 0.1632, 0.1628, 0.016], ["N", 0.3352, 0.5057, 0.0159], ["N", 0.4947, 0.8314, 0.0135], ["N", 0.5073, 0.3337, 0.015], ["N", 0.6564, 0.6639, 0.0113], ["N", 0.8367, 0.9973, 0.0116], ["N", 0.6719, 0.1634, 0.013], ["N", 0.8328, 0.4981, 0.0117], ["N", 0.0005, 0.8295, 0.0111], ["N", 0.008, 0.3356, 0.0113], ["Ga", 0.167, 0.6668, 0.0523], ["Ga", 0.33, 0.001, 0.0532], ["Ga", 0.1652, 0.1652, 0.0546], ["Ga", 0.3338, 0.5013, 0.0546], ["Ga", 0.4994, 0.8303, 0.0536], ["Ga", 0.5014, 0.3336, 0.054], ["Ga", 0.6656, 0.6665, 0.052], ["Ga", 0.8345, 0.9999, 0.0516], ["Ga", 0.6701, 0.1687, 0.0534], ["Ga", 0.8337, 0.5007, 0.0519], ["Ga", 0.9998, 0.8327, 0.0516], ["Ga", 0.0006, 0.3338, 0.0521], ["N", 0.0, 0.5, 0.0662], ["N", 0.1667, 0.8333, 0.0662], ["N", 0.0, 0.0, 0.0662], ["N", 0.1667, 0.3333, 0.0662], ["N", 0.3333, 0.6667, 0.0662], ["N", 0.3333, 0.1667, 0.0662], ["N", 0.5, 0.5, 0.0662], ["N", 0.6667, 0.8333, 0.0662], ["N", 0.5, 0.0, 0.0662], ["N", 0.6667, 0.3333, 0.0662], ["N", 0.8333, 0.6667, 0.0662], ["N", 0.8333, 0.1667, 0.0662], ["Ga", 0.0, 0.5, 0.1062], ["Ga", 0.1667, 0.8333, 0.1062], ["Ga", 0.0, 0.0, 0.1062], ["Ga", 0.1667, 0.3333, 0.1062], ["Ga", 0.3333, 0.6667, 0.1062], ["Ga", 0.3333, 0.1667, 0.1062], ["Ga", 0.5, 0.5, 0.1062], ["Ga", 0.6667, 0.8333, 0.1062], ["Ga", 0.5, 0.0, 0.1062], ["Ga", 0.6667, 0.3333, 0.1062], ["Ga", 0.8333, 0.6667, 0.1062], ["Ga", 0.8333, 0.1667, 0.1062], ["N", 0.1667, 0.6667, 0.1193], ["N", 0.3333, 1.0, 0.1193], ["N", 0.1667, 0.1667, 0.1193], ["N", 0.3333, 0.5, 0.1193], ["N", 0.5, 0.8333, 0.1193], ["N", 0.5, 0.3333, 0.1193], ["N", 0.6667, 0.6667, 0.1193], ["N", 0.8333, 1.0, 0.1193], ["N", 0.6667, 0.1667, 0.1193], ["N", 0.8333, 0.5, 0.1193], ["N", 0.0, 0.8333, 0.1193], ["N", 1.0, 0.3333, 0.1193], ["Ga", 0.1667, 0.6667, 0.1593], ["Ga", 0.3333, 1.0, 0.1593], ["Ga", 0.1667, 0.1667, 0.1593], ["Ga", 0.3333, 0.5, 0.1593], ["Ga", 0.5, 0.8333, 0.1593], ["Ga", 0.5, 0.3333, 0.1593], ["Ga", 0.6667, 0.6667, 0.1593], ["Ga", 0.8333, 1.0, 0.1593], ["Ga", 0.6667, 0.1667, 0.1593], ["Ga", 0.8333, 0.5, 0.1593], ["Ga", 0.0, 0.8333, 0.1593], ["Ga", 1.0, 0.3333, 0.1593], ["N", 0.0, 0.5, 0.1724], ["N", 0.1667, 0.8333, 0.1724], ["N", 0.0, 0.0, 0.1724], ["N", 0.1667, 0.3333, 0.1724], ["N", 0.3333, 0.6667, 0.1724], ["N", 0.3333, 0.1667, 0.1724], ["N", 0.5, 0.5, 0.1724], ["N", 0.6667, 0.8333, 0.1724], ["N", 0.5, 0.0, 0.1724], ["N", 0.6667, 0.3333, 0.1724], ["N", 0.8333, 0.6667, 0.1724], ["N", 0.8333, 0.1667, 0.1724], ["Ga", 0.0, 0.5, 0.2125], ["Ga", 0.1667, 0.8333, 0.2125], ["Ga", 0.0, 0.0, 0.2125], ["Ga", 0.1667, 0.3333, 0.2125], ["Ga", 0.3333, 0.6667, 0.2125], ["Ga", 0.3333, 0.1667, 0.2125], ["Ga", 0.5, 0.5, 0.2125], ["Ga", 0.6667, 0.8333, 0.2125], ["Ga", 0.5, 0.0, 0.2125], ["Ga", 0.6667, 0.3333, 0.2125], ["Ga", 0.8333, 0.6667, 0.2125], ["Ga", 0.8333, 0.1667, 0.2125], ["N", 0.1667, 0.6667, 0.2256], ["N", 0.3333, 1.0, 0.2256], ["N", 0.1667, 0.1667, 0.2256], ["N", 0.3333, 0.5, 0.2256], ["N", 0.5, 0.8333, 0.2256], ["N", 0.5, 0.3333, 0.2256], ["N", 0.6667, 0.6667, 0.2256], ["N", 0.8333, 1.0, 0.2256], ["N", 0.6667, 0.1667, 0.2256], ["N", 0.8333, 0.5, 0.2256], ["N", 0.0, 0.8333, 0.2256], ["N", 1.0, 0.3333, 0.2256], ["H", 0.3333, 1.0, 0.2464], ["H", 0.1667, 0.1667, 0.2464], ["H", 0.3333, 0.5, 0.2464], ["H", 0.5, 0.8333, 0.2464], ["H", 0.6667, 0.6667, 0.2464], ["H", 0.6667, 0.1667, 0.2464], ["H", 0.8333, 0.5, 0.2464], ["H", 0.0, 0.8333, 0.2464], ["H", 1.0, 0.3333, 0.2464], ["O", 0.1116, 0.4671, 0.9052], ["O", 0.6026, 0.1949, 0.8027], ["Sr", 0.2067, 0.3208, 0.9345], ["Dy", 0.1533, 0.3246, 0.6986], ["Sr", 0.8501, 0.364, 0.6959], ["Sr", 0.5974, 0.5447, 0.7564], ["O", 0.8162, 0.1479, 0.7138], ["O", 0.3564, 0.1273, 0.7384], ["Dy", 0.9396, 0.5502, 0.7571], ["Dy", 0.2629, 0.5476, 0.7545], ["Sr", 0.2558, 0.5709, 0.6439], ["O", 0.053, 0.1259, 0.6731], ["O", 0.33, 0.6166, 0.9625], ["O", 0.5681, 0.3627, 0.8508], ["O", 0.0811, 0.7726, 0.7448], ["Sr", 0.1148, 0.8073, 0.8121], ["O", 0.794, 0.4762, 0.9011], ["O", 0.119, 0.7981, 0.6145], ["O", 0.8833, 0.3644, 0.7833], ["Dy", 0.8687, 0.9976, 0.6997], ["Dy", 0.5724, 0.2226, 0.7596], ["O", 0.7913, 0.651, 0.9611], ["O", 0.1888, 0.3672, 0.6121], ["Dy", 0.935, 0.2266, 0.7558], ["Dy", 0.5855, 0.8732, 0.7571], ["Dy", 0.6258, 0.8616, 0.6349], ["O", 0.5376, 0.0042, 0.612], ["O", 0.8438, 0.1688, 0.9599], ["O", 0.5338, 0.0266, 0.7404], ["O", 0.7327, 0.4183, 0.7366], ["O", 0.0505, 0.4394, 0.7311], ["O", 0.8312, 0.6496, 0.7834], ["Dy", 0.3023, 0.5423, 0.8762], ["Sr", 0.3264, 0.9485, 0.6393], ["Dy", 0.2979, 0.9023, 0.7296], ["O", 0.0487, 0.1254, 0.7324], ["O", 0.1927, 0.6339, 0.7899], ["O", 0.3257, 0.9765, 0.688], ["Sr", 0.5744, 0.0185, 0.6913], ["Dy", 0.6468, 0.8975, 0.8755], ["O", 0.6417, 0.2977, 0.9626], ["O", 0.3393, 0.4212, 0.73], ["O", 0.8912, 0.6685, 0.8454], ["O", 0.7589, 0.7714, 0.603], ["O", 0.7599, 0.0857, 0.6503], ["Sr", 0.9468, 0.86, 0.6383], ["Sr", 0.628, 0.2262, 0.8797], ["O", 0.4202, 0.0519, 0.9074], ["O", 0.2233, 0.8422, 0.9614], ["Dy", 0.1928, 0.6626, 0.9351], ["O", 0.5125, 0.6778, 0.8497], ["O", 0.4002, 0.7487, 0.9054], ["O", 0.3456, 0.1524, 0.614], ["Sr", 0.7396, 0.7475, 0.8213], ["Sr", 0.0681, 0.4147, 0.817], ["O", 0.0549, 0.1327, 0.9019], ["Dy", 0.2484, 0.219, 0.763], ["O", 0.0508, 0.3898, 0.6679], ["O", 0.217, 0.6631, 0.8509], ["O", 0.4784, 0.6541, 0.7799], ["Sr", 0.0718, 0.0712, 0.8532], ["Sr", 0.8617, 0.9844, 0.9346], ["Sr", 0.4255, 0.3865, 0.6274], ["O", 0.8864, 0.3651, 0.8544], ["Dy", 0.81, 0.484, 0.9445], ["O", 0.6112, 0.2397, 0.6707], ["O", 0.7505, 0.0977, 0.9], ["O", 0.2268, 0.9717, 0.8498], ["Sr", 0.4026, 0.2232, 0.6938], ["Sr", 0.187, 0.9791, 0.9273], ["Sr", 0.6036, 0.0711, 0.9413], ["O", 0.5079, 0.9044, 0.7971], ["O", 0.4115, 0.4881, 0.9084], ["O", 0.5335, 0.9866, 0.8536], ["Dy", 0.6871, 0.0674, 0.8154], ["O", 0.8746, 0.288, 0.6062], ["O", 0.3348, 0.3357, 0.9768], ["O", 0.0684, 0.0421, 0.9626], ["O", 0.1494, 0.3348, 0.8562], ["O", 0.1456, 0.037, 0.7926], ["O", 0.4413, 0.674, 0.6085], ["O", 0.7201, 0.8178, 0.7298], ["Dy", 0.6748, 0.215, 0.6303], ["O", 0.1423, 0.3352, 0.7773], ["O", 0.1252, 0.7577, 0.9028], ["O", 0.7891, 0.0297, 0.7791], ["Dy", 0.968, 0.2666, 0.885], ["O", 0.8066, 0.9735, 0.8435], ["Sr", 0.3994, 0.1822, 0.8225], ["Dy", 0.5146, 0.6838, 0.9329], ["Dy", 0.9911, 0.2128, 0.6375], ["Sr", 0.9538, 0.8913, 0.7592], ["O", 0.9891, 0.0494, 0.6113], ["Dy", 0.3899, 0.7127, 0.8153], ["Sr", 0.5125, 0.6635, 0.6962], ["O", 0.4652, 0.3278, 0.7798], ["O", 0.7455, 0.8263, 0.6672], ["O", 0.3482, 0.4304, 0.6708], ["O", 0.6511, 0.3827, 0.6107], ["O", 0.635, 0.8605, 0.9619], ["O", 0.4577, 0.7961, 0.6624], ["Dy", 0.982, 0.5863, 0.8743], ["Dy", 0.3266, 0.8871, 0.8761], ["O", 0.3873, 0.7441, 0.7292], ["Sr", 0.7533, 0.4349, 0.8182], ["Sr", 0.6307, 0.55, 0.8816], ["O", 0.0088, 0.5254, 0.9613], ["O", 0.6926, 0.7791, 0.9054]]}, "definitions": "The barrier for holes is the channel's valence edge less the insulator's, and that for electrons is the insulator's conduction edge less the channel's. By our own rule, the glass's valence edge passes over one filled level for every 20 anions, which in oxides usually puts it 0.2 to 0.7 eV under the highest, and with nitrogen can put it further. Its conduction edge passes over up to as many empty levels that are spread over fewer than ten atoms.", "run_times": ["r²SCAN and HSE06 on the channel's crystal in our DFT code (4 atoms): 11 s on 16 vCPUs (Intel Xeon).", "melt, quench and vibrations of the glass with PET-MAD, 6 runs (99 atoms): 1,717 to 1,892 s each on 4 vCPUs (AMD EPYC).", "r²SCAN relaxation of the glass in our DFT code, 6 runs (99 atoms): 137 to 1,111 s each on 16 vCPUs (AMD EPYC, Intel Xeon).", "levels of the glass in our DFT code, once with HSE06 and twice with dielectric-dependent PBE0, 6 runs (99 atoms): 268 to 713 s each on 16 vCPUs (AMD EPYC, Intel Xeon).", "melt and quench of the insulator on the channel with PET-MAD, 10 runs (276 atoms): 581 to 1,395 s each on 16 vCPUs (AMD EPYC, Intel Xeon).", "r²SCAN relaxation of the stack in our DFT code, 10 runs (366 atoms): 501 to 1,278 s each on 16 vCPUs (AMD EPYC, Intel Xeon)."]}